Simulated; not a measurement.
{"formula": "CsK2CuS2", "space_group": "Pnnm", "property": "refractive index and optical absorption", "method": {"name": "r²SCAN+rVV10 by independent particles, moved to HSE06's gap, without excitons, local fields, phonons or spin–orbit coupling", "program": "dft", "known_error": "In our tests on 54 crystals with direct gaps over 1.2 eV, it missed the refractive index measured below the gap by 3% on average, while Abbe numbers were about a quarter too high, and absorption near the edge was often only half the measured."}, "notes": ["The onsets share the error of HSE06's gap. In our tests on 80 compounds of Cu or Ag, HSE06 missed the measured gap by 0.35 eV on average, and was usually too narrow.", "Coordinates of k are in the reciprocal axes of the conventional cell.", "The remaining notes are on the crystal's structure and ground state.", "r²SCAN+rVV10 puts Cu's and Ag's filled d levels too high, so such a compound's gap is typically 0.6 to 1.1 eV too narrow, and can close."], "structure": {"cell": {"a": 7.81, "b": 8.174, "c": 5.689}, "sites": [["Cs", "2a", 0, 0, 0], ["K", "4g", 0.3932, 0.2405, 0], ["Cu", "2c", 0, 0.5, 0], ["S", "4g", 0.2425, 0.6149, 0]], "relaxed_in": "r²SCAN+rVV10", "starting_structure": "a calculated one from the Alexandria database"}, "values": {"refractive_index_at_long_wavelengths": 1.91, "electronic_permittivity": 3.64, "refractive_index_at_589_nm": 1.98, "refractive_index_at_589_nm_by_polarisation": {"along a": 2.08, "along b": 1.96, "along c": 1.91}, "birefringence_at_long_wavelengths": 0.133, "birefringence_at_589_nm": 0.164, "abbe_number": 16, "onset_of_direct_absorption_at_1_per_μm_eV": 3.68, "onset_above_band_gap_eV": 0.27, "onset_of_direct_absorption_at_10_per_μm_eV": 3.92, "direct_absorption_at_589_nm_per_μm": 0, "efficiency_of_an_ideal_solar_cell_0.5_μm_thick_by_direct_absorption_percent": 0.5}, "ground_state": {"method": "r²SCAN+rVV10", "program": "dft", "energy_above_hull_meV_per_atom": 4, "magnetic_order": "none"}, "notes_on_the_results": {"notes": ["Every transition is moved up by 0.90 eV, which makes the least direct gap 3.67 eV, as in HSE06. The band gap in HSE06 is 3.41 eV, and without phonons nothing is absorbed between the two.", "The transition across r²SCAN+rVV10's least direct gap, at the zone-boundary point k = (0, 0.5, 0.5), is weak: its Kane energy 2|p|²/m is 0.55 eV, as a mean over polarisations (0.27 along a, 1.0 along b and 0.35 along c). Several states lie at each end, and the Kane energy is summed over those at one end. The first transition at that point whose mean Kane energy is 1 eV or more lies 1.10 eV higher.", "Some polarisation reaches 1 per μm at 3.67 eV, and at 3.77 eV all of them do, a spread of 0.10 eV. By axis, it is first reached at 3.77 eV along a, 3.67 eV along b and 3.70 eV along c.", "Up to 11 eV, the mean ε₂, smoothed by 0.1 eV, has peaks of 2.3 at 4.2 eV, 4.0 at 5.4 eV and 4.1 at 7.1 eV."]}, "run_times": {"this_property": ["HSE06 single point with band energies (12 atoms, 36 k-points, bands at 7 k-points): 23 s on 16 vCPUs (AMD EPYC).", "r²SCAN+rVV10 single point with independent-particle optics (12 atoms, 48 k-points, 24-point k-mesh for the optics, 122 bands, k·p interpolation between the k-points): 71 s on 4 vCPUs (Intel Xeon).", "r²SCAN+rVV10 single point with independent-particle optics (12 atoms, 48 k-points, 1 k-point for the optics, 27 empty bands): 35 s on 4 vCPUs (Intel Xeon).", "Together these used 13 vCPU-minutes."]}}